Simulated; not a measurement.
{"formula": "Ge3N4", "space_group": "P6_3/m", "property": "point defect", "of": {"defect": "N vacancy", "site": ["N", "6h", 0.3306, 0.3028, 0.25]}, "method": {"name": "DD-RSH-CAM supercell at one k-point, with the atoms held where r²SCAN left them after a search in PBEsol, and corrected for its size", "program": "VASP 6.6.1, with our DFT code for the band gap and the permittivities, and pydefect 0.10.1 for the correction", "known_error": "Seven anion vacancies' levels were 0.2 eV from measured ones on average."}, "notes": ["The remaining notes are on the crystal's structure and ground state.", "The gap in r²SCAN is typically 20 to 30% too narrow, by our tests."], "caution": "Some of these results are doubtful; see the notes after them.", "values": {"host_band_gap_eV": 4.43, "stable_charges": [1, -1, -2], "further_charges_may_be_stable": true, "transition_levels": [{"charges": "+1/-1", "above_valence_band_eV": 3.05, "below_conduction_band_eV": 1.38}, {"charges": "-1/-2", "above_valence_band_eV": 4.25, "below_conduction_band_eV": 0.17}]}, "structure": {"cell": {"a": 8.044, "c": 3.08}, "sites": [["Ge", "6h", 0.1714, 0.4063, 0.25], ["N", "2c", "1/3", "2/3", 0.25], ["N", "6h", 0.3306, 0.3028, 0.25]], "relaxed_in": "r²SCAN", "starting_structure": "a calculated one from the Materials Project"}, "ground_state": {"method": "r²SCAN", "program": "our DFT code", "energy_above_hull_meV_per_atom": 0, "magnetic_order": "none"}, "notes_on_the_results": {"notes": ["Charges from +3 to −3 were calculated, in a supercell of 84 atoms whose images lie 10.1 Å apart. There, at one mean-value k-point, away from Γ, VASP relaxed 19 defect structures with PBEsol, and then, with r²SCAN, the best at each charge that the defect held. A relaxation stops, often at its first step in the second functional, once it is predicted to gain under 4 meV more in the first or 8 meV in the second, and that gain is counted. One that runs out of steps may have up to 50 meV left. The size correction (after Kumagai and Oba) uses a static permittivity of 9.2 to 9.4 by axis. Of two sites it is on the one that is lowest at a charge of +3, by 0.43 eV in PBEsol. Its other charges were started only there, and on another site its levels may differ.", "VASP then ran DD-RSH-CAM on five of the defect's structures and on the perfect cell, with the atoms held. Those are the states that were stable in r²SCAN or might become so, and the hybrid hasn't tested any other charge. The valence-band top is the perfect cell's highest level, moved by r²SCAN's step from its k-point to the true top, and the gap of 4.4 eV is DD-RSH-CAM's by our DFT code. DD-RSH-CAM's share of exact exchange falls from 100% at short range to 21% at long range, which is the inverse of the crystal's electronic permittivity, and is half way between at 0.3 Å.", "As the Fermi level rises through the gap, the defect's charge goes from +1 to −1, then −2. (+1/−1) lies 3.05 eV above the valence-band top and 1.38 eV below the conduction-band bottom. It takes more than one electron at once, but there the charge 0 lies 0.01 eV higher, so near that a negative U isn't shown. (−1/−2) lies 4.25 eV above the valence-band top and 0.17 eV below the conduction-band bottom.", "Counting from the valence-band top, the study from r²SCAN's energies, in HSE06's gap of 3.7 eV, has (+1/0) at 2.33 eV; (0/−1) at 2.38 eV; (−1/−2) at 3.53 eV. That puts (+1/0) 1.37 eV, (0/−1) 1.32 eV and (−1/−2) 0.17 eV below HSE06's conduction-band bottom.", "At a charge of +1, its 3 nearest Ge (at first 1.84 Å away) move by up to 0.8 Å outwards and 0.2 Å inwards. At a charge of −1, its 3 nearest Ge (at first 1.84 Å away) move by 0.1 to 0.4 Å inwards. At a charge of −2, with one unpaired electron and 31% of the atoms' spin on one Ge, its 3 nearest Ge (at first 1.84 Å away) move about 0.2 Å inwards.", "That near the conduction-band bottom, and at so high a charge, (−1/−2) may not lie in the gap at all, given the error of the correction for the cell's size."]}, "run_times": {"this_property": ["Our DFT code, r²SCAN DFPT permittivity and Born charges with their ground state (14 atoms, 144 k-points, further k-points of its own for the field's response): 13 s on 16 vCPUs (AMD EPYC).", "Our DFT code, RPA@r²SCAN dielectric matrix at one q-point with its ground state (14 atoms, 3 k-points, 720 empty bands, 150 eV screening cutoff): 8 s on 16 vCPUs (AMD EPYC).", "Our DFT code, DD-RSH-CAM single point (14 atoms, 72 k-points): 27 s on 16 vCPUs (AMD EPYC).", "Our DFT code, r²SCAN single point (14 atoms, 72 k-points): 7 s on 4 vCPUs (AMD EPYC).", "Our DFT code, HSE06 single point (14 atoms, 72 k-points): 19 s on 16 vCPUs (AMD EPYC).", "Our DFT code, r²SCAN single point with band energies (14 atoms, 160 k-points, bands at 4 k-points): 11 s on 4 vCPUs (AMD EPYC).", "Our DFT code, r²SCAN DFPT Γ-point phonons, permittivity and Born charges with their ground state (14 atoms, 144 k-points, further k-points of its own for the field's response): 40 s on 16 vCPUs (AMD EPYC).", "pydefect, finite-size charge corrections, 24 runs: 2 to 3 s each on 4 vCPUs (AMD EPYC), summing to 55 s.", "Its runs, timed or not, include those on the perfect crystal, and the semilocal search for the defect's structures."]}}